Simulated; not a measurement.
{"material": "amorphous SiO₂/largely crystalline HfO₂ with an oxide layer of Al, at 3.6×10¹⁴ cations/cm²", "family": "thinner and thicker dipole layers between amorphous silica and largely crystalline hafnia", "design": {"dopant": "Al", "codopant": null, "share": 50, "cations": 4}, "added_cations_1e14_per_cm2": {"Al": 3.63}, "method": "Learned potentials made this structure. NEP89 quenched the two films, and PET-MAD relaxed them, and then, with every mass set to 25 u, melted the middle of the stack at 5000 K, held it at 3200 K for 4.5 ps, cooled it to 1400 K in 9 ps and then to 100 K, and relaxed it. r²SCAN at 500 eV (PAW, Γ point, dipole correction) then relaxed it for up to 12 steps, towards 0.12 eV/Å. Atoms tagged 0 stayed where the potentials put them, and those tagged 2 moved as one body. The undoped stacks' and crystalline oxides' values were calculated beforehand in the DFT code, with the same PAW files. A threshold shift is the vacuum step of a blank, which is the same stack with a layer of HfO₂, less this stack's. The blank's layer has as many cations as this one. What HSE06 adds to the blank is taken from a blank with eight. No cell was tested for whether bonds still join the silica to the hafnia.", "check_against_measurements": "At this dose the method failed its check. With La, Al and Y, mean shifts from the blank were 0.165 V off, where predicting no shift gives 0.166, though the three came out in the measured order. From the stack with no layer, which wasn't the check's zero, they were 0.05 V off. The measured values were interpolated or scaled from other doses, and the other elements and quantities are unchecked at this one. Measured with Al alone, in other stacks: +40 mV for each 10¹⁴/cm² (Suarez-Segovia et al., IEEE Electron Device Letters), and +0.12 V for 0.56 nm of its oxide (Zheng et al., IEEE Transactions on Electron Devices, 2022).", "limits": "There is no silicon channel, gate metal or fixed charge, and the layer was put at the interface by hand. The potentials have no explicit long-range electrostatics. PET-MAD's energies favour large dipoles more than r²SCAN's do, so it probably exaggerates differences between layers. The slab's free faces can set its gap. The melt's height is fixed by an assumed volume for each oxide, which the added thickness mostly repeats.", "note": "This is one small glass. Its step scatters from glass to glass by 0.6 to 1.2 V, depending on the layer, so only the mean of many is a prediction. A state's shares are as the DFT code divides it among the atoms, and another division would give other shares.", "zero_of_the_shifts": "The blank only adds HfO₂ to HfO₂, which should shift nothing, yet its vacuum step lies 0.21 ± 0.05 V from that of the stack with no layer, for an unknown cause. So the zero of these shifts is unsure by about that much, and those from the blank were mostly more negative than the measured ones.", "threshold_shift_of_all_cells_V": {"mean": 0.254, "standard_error": 0.081, "cells": 128, "mean_from_the_stack_with_no_layer": 0.468}, "r2SCAN": {"vacuum_step_hafnia_less_silica_eV": -1.62, "slab_gap_eV": 4.466, "highest_filled_state_shares": {"O": 0.95, "Si": 0.0, "Hf": 0.05, "Al": 0.0}, "lowest_empty_state_shares": {"O": 0.39, "Si": 0.0, "Hf": 0.6, "Al": 0.0}, "threshold_shift_V": 0.021, "largest_force_left_eV_per_angstrom": 0.114, "dopants": {"Al": {"effective_coordination_number": 4.02, "oxygen_bond_angstrom": 1.795, "share_of_its_oxygens_on_Si": 0.5, "share_of_its_oxygens_on_Hf": 0.62}}, "Si_O_Si_bridges": 41, "oxygens_on_one_Si": 14, "O_O_bonds": 0}, "structure_from_the_learned_potentials": {"cell_angstrom": [10.5, 10.5, 28.0], "elements": "O O Si O O Si O Si Si O O O Si O O O O O O O O O O Si O O O O O Si Si O Si Si O O O O Si O O O O Si Si O Si Si Si O O Si Si O Si O O O Si O O O Si O Si O O Si O O O Si O O Hf O O O Hf O Hf O O O O O O Hf O O Hf O O O O O Hf O Hf O Hf O Hf O Hf Hf O Hf Hf Hf O Hf O O Hf O O Hf O Hf O Hf O O O O O O O O Hf Hf O Hf O O O O Hf O Hf O O O Al O O O O O Al Al Al O", "tags": "1011100100000111101111000110011001011110001000101000001011010010000110101212212112111221121111211222112222122221212121221122122111121112222112121111111111", "positions_angstrom": [[6.355, 6.943, 11.185], [4.267, 9.809, 9.004], [2.363, 1.216, 12.101], [5.421, 3.116, 14.401], [2.908, 3.241, 15.127], [1.011, 0.326, 6.956], [6.202, 9.382, 7.083], [7.229, 10.456, 12.245], [4.406, 6.244, 7.425], [1.91, 1.123, 5.855], [3.037, 5.492, 7.816], [6.726, 3.792, 5.395], [10.164, 8.204, 6.844], [1.142, 6.49, 10.188], [8.297, 0.362, 13.387], [0.838, 1.411, 12.521], [8.591, 2.838, 11.962], [7.624, 4.59, 7.814], [2.147, 9.033, 10.534], [5.974, 10.047, 13.258], [8.066, 0.51, 18.667], [2.696, 1.005, 10.52], [8.337, 10.475, 8.074], [10.288, 6.881, 9.385], [7.386, 8.302, 9.122], [1.978, 4.028, 9.57], [7.776, 9.105, 11.56], [5.408, 3.419, 7.677], [9.9, 5.67, 8.379], [2.425, 8.712, 12.086], [6.267, 3.546, 15.721], [10.489, 1.35, 7.662], [3.357, 1.663, 6.382], [2.074, 5.227, 10.66], [8.288, 2.269, 6.742], [4.156, 0.844, 14.97], [3.54, 5.712, 11.043], [3.47, 2.179, 12.782], [7.606, 7.772, 10.624], [9.252, 4.658, 5.892], [2.946, 2.609, 7.662], [0.332, 9.541, 6.23], [3.853, 8.07, 12.374], [2.288, 4.052, 7.991], [7.985, 3.82, 6.423], [8.599, 2.178, 9.378], [7.669, 2.501, 10.682], [4.647, 9.438, 7.462], [2.761, 10.187, 9.542], [0.233, 6.815, 6.208], [1.908, 10.267, 8.18], [6.268, 4.406, 8.666], [8.918, 1.454, 7.98], [4.84, 5.424, 6.059], [0.353, 4.944, 13.121], [10.433, 8.205, 8.458], [1.294, 4.516, 11.918], [6.612, 3.668, 10.1], [7.622, 9.087, 7.737], [9.073, 7.05, 10.465], [4.16, 0.255, 6.609], [5.475, 5.844, 8.634], [3.98, 2.364, 14.327], [4.175, 7.852, 7.215], [10.364, 5.351, 6.847], [8.543, 8.26, 6.684], [1.026, 4.237, 6.99], [0.239, 7.229, 13.852], [5.048, 5.949, 13.539], [4.233, 2.712, 5.465], [6.86, 1.12, 11.161], [5.255, 3.833, 6.08], [6.731, 7.442, 16.074], [6.735, 0.804, 22.544], [6.973, 2.346, 18.59], [6.738, 4.303, 22.554], [1.484, 0.801, 22.545], [5.514, 0.83, 18.91], [2.78, 9.544, 22.176], [1.296, 5.908, 14.206], [6.869, 6.09, 18.233], [9.505, 2.551, 20.785], [2.912, 8.032, 18.395], [3.283, 6.173, 16.232], [2.822, 10.215, 12.811], [9.177, 7.803, 22.597], [6.783, 6.05, 20.593], [1.924, 4.768, 15.895], [6.234, 4.275, 18.918], [6.78, 9.553, 20.587], [1.259, 2.943, 18.428], [0.449, 0.966, 18.789], [0.765, 6.246, 16.916], [5.682, 7.696, 18.88], [6.784, 2.56, 20.591], [0.229, 4.383, 19.082], [9.646, 1.91, 13.494], [1.532, 6.047, 20.593], [2.782, 2.547, 22.178], [6.736, 7.804, 22.546], [6.915, 9.349, 18.46], [0.407, 3.532, 16.644], [8.031, 9.55, 22.171], [4.252, 9.546, 20.785], [0.118, 0.801, 21.071], [8.032, 2.549, 22.175], [8.18, 7.749, 18.52], [8.032, 6.05, 22.178], [2.781, 6.045, 22.18], [0.117, 7.8, 21.072], [3.925, 7.797, 22.603], [6.791, 9.215, 15.264], [3.93, 4.296, 22.605], [0.362, 9.463, 17.124], [5.366, 7.798, 21.075], [0.366, 7.687, 18.961], [4.254, 6.048, 20.792], [9.728, 7.591, 17.157], [1.484, 7.797, 22.548], [0.121, 4.301, 21.075], [2.602, 4.35, 17.94], [1.84, 9.674, 18.455], [9.176, 0.798, 22.596], [9.503, 9.551, 20.779], [5.843, 10.054, 16.777], [3.924, 0.792, 22.598], [1.534, 2.557, 20.591], [4.762, 8.603, 14.92], [9.774, 1.299, 15.405], [3.024, 0.623, 17.728], [4.957, 6.578, 15.323], [5.371, 4.3, 21.079], [9.858, 6.217, 12.897], [9.543, 0.584, 17.194], [8.754, 2.65, 17.754], [4.257, 2.55, 20.791], [1.53, 9.548, 20.589], [9.18, 4.298, 22.598], [5.366, 0.798, 21.073], [7.849, 3.527, 15.453], [1.945, 6.342, 18.527], [1.487, 4.3, 22.553], [9.925, 7.789, 15.075], [9.504, 6.05, 20.789], [9.134, 3.967, 16.632], [10.349, 3.758, 14.03], [5.781, 2.358, 16.842], [5.885, 5.005, 16.378], [8.32, 9.475, 16.614], [1.14, 8.23, 12.936], [4.8, 6.574, 11.925], [4.306, 9.886, 13.834], [4.684, 0.857, 17.191], [8.647, 5.59, 17.249]]}, "structure_after_r2SCAN": {"cell_angstrom": [10.5, 10.5, 28.0], "elements": "O O Si O O Si O Si Si O O O Si O O O O O O O O O O Si O O O O O Si Si O Si Si O O O O Si O O O O Si Si O Si Si Si O O Si Si O Si O O O Si O O O Si O Si O O Si O O O Si O O Hf O O O Hf O Hf O O O O O O Hf O O Hf O O O O O Hf O Hf O Hf O Hf O Hf Hf O Hf Hf Hf O Hf O O Hf O O Hf O Hf O Hf O O O O O O O O Hf Hf O Hf O O O O Hf O Hf O O O Al O O O O O Al Al Al O", "tags": "1011100100000111101111000110011001011110001000101000001011010010000110101212212112111221121111211222112222122221212121221122122111121112222112121111111111", "positions_angstrom": [[6.42, 6.954, 11.2], [4.267, 9.809, 9.004], [2.538, 1.351, 12.021], [5.706, 3.306, 14.159], [3.199, 3.586, 14.876], [1.011, 0.326, 6.956], [6.202, 9.382, 7.083], [7.359, 10.547, 12.184], [4.406, 6.244, 7.425], [1.91, 1.123, 5.855], [3.037, 5.492, 7.816], [6.726, 3.792, 5.395], [10.164, 8.204, 6.844], [1.178, 6.524, 10.144], [8.461, 0.434, 13.322], [1.025, 1.571, 12.469], [8.645, 2.943, 11.902], [7.624, 4.59, 7.814], [2.144, 9.164, 10.539], [6.108, 10.25, 13.205], [8.393, 0.828, 18.498], [2.798, 1.108, 10.438], [8.337, 10.475, 8.074], [10.288, 6.881, 9.385], [7.386, 8.302, 9.122], [1.976, 4.031, 9.567], [7.837, 9.15, 11.542], [5.408, 3.419, 7.677], [9.9, 5.67, 8.379], [2.573, 8.856, 12.052], [6.519, 3.8, 15.486], [10.489, 1.35, 7.662], [3.357, 1.663, 6.382], [2.117, 5.266, 10.612], [8.288, 2.269, 6.742], [4.354, 1.155, 14.899], [3.6, 5.707, 10.971], [3.685, 2.318, 12.627], [7.642, 7.801, 10.623], [9.252, 4.658, 5.892], [2.946, 2.609, 7.662], [0.332, 9.541, 6.23], [3.943, 8.111, 12.225], [2.288, 4.052, 7.991], [7.985, 3.82, 6.423], [8.599, 2.178, 9.378], [7.697, 2.576, 10.659], [4.647, 9.438, 7.462], [2.785, 10.254, 9.517], [0.233, 6.815, 6.208], [1.908, 10.267, 8.18], [6.268, 4.406, 8.666], [8.918, 1.454, 7.98], [4.84, 5.424, 6.059], [0.412, 5.115, 13.061], [10.433, 8.205, 8.458], [1.35, 4.602, 11.898], [6.615, 3.707, 10.104], [7.622, 9.087, 7.737], [9.09, 7.06, 10.464], [4.16, 0.255, 6.609], [5.475, 5.844, 8.634], [4.231, 2.629, 14.138], [4.175, 7.852, 7.215], [10.364, 5.351, 6.847], [8.543, 8.26, 6.684], [1.026, 4.237, 6.99], [0.356, 7.422, 13.749], [5.047, 6.05, 13.5], [4.233, 2.712, 5.465], [6.926, 1.188, 11.124], [5.255, 3.833, 6.08], [6.99, 7.697, 15.929], [7.144, 1.129, 22.33], [7.302, 2.675, 18.363], [7.147, 4.628, 22.34], [1.893, 1.127, 22.331], [5.86, 1.15, 18.702], [3.188, 9.869, 21.962], [1.387, 6.087, 14.103], [7.225, 6.403, 17.985], [9.914, 2.877, 20.571], [3.284, 8.372, 18.192], [3.548, 6.502, 16.206], [3.036, 10.358, 12.753], [9.586, 8.129, 22.383], [7.192, 6.375, 20.378], [2.241, 5.057, 15.75], [6.58, 4.6, 18.696], [7.189, 9.878, 20.373], [1.601, 3.229, 18.232], [0.783, 1.256, 18.599], [1.084, 6.539, 16.754], [6.045, 8.016, 18.676], [7.193, 2.885, 20.376], [0.619, 4.706, 18.874], [9.793, 2.066, 13.371], [1.941, 6.373, 20.378], [3.191, 2.872, 21.964], [7.145, 8.13, 22.332], [7.245, 9.664, 18.25], [0.748, 3.81, 16.44], [8.44, 9.875, 21.957], [4.661, 9.871, 20.571], [0.527, 1.126, 20.857], [8.441, 2.875, 21.961], [8.535, 8.041, 18.332], [8.441, 6.376, 21.964], [3.19, 6.37, 21.966], [0.526, 8.126, 20.858], [4.334, 8.123, 22.389], [7.083, 9.464, 15.102], [4.339, 4.621, 22.39], [0.677, 9.75, 16.911], [5.775, 8.123, 20.861], [0.776, 8.028, 18.762], [4.663, 6.373, 20.578], [10.07, 7.868, 17.009], [1.893, 8.122, 22.334], [0.53, 4.626, 20.861], [2.957, 4.602, 17.737], [2.165, 9.969, 18.249], [9.586, 1.123, 22.382], [9.912, 9.877, 20.565], [6.142, 10.368, 16.576], [4.334, 1.118, 22.384], [1.943, 2.882, 20.377], [4.953, 8.845, 14.841], [10.017, 1.54, 15.248], [3.334, 0.959, 17.567], [5.18, 6.844, 15.206], [5.78, 4.625, 20.865], [9.963, 6.417, 12.809], [9.845, 0.854, 17.047], [9.081, 2.939, 17.517], [4.666, 2.875, 20.577], [1.939, 9.874, 20.375], [9.589, 4.624, 22.384], [5.775, 1.123, 20.859], [8.094, 3.754, 15.233], [2.345, 6.66, 18.304], [1.896, 4.625, 22.339], [10.042, 8.021, 14.946], [9.914, 6.376, 20.574], [9.449, 4.207, 16.329], [10.347, 3.953, 13.96], [6.056, 2.654, 16.641], [6.147, 5.254, 16.135], [8.588, 9.775, 16.449], [1.286, 8.441, 12.921], [4.83, 6.604, 11.857], [4.481, 10.187, 13.862], [4.988, 1.168, 17.006], [8.961, 5.839, 16.997]]}, "run_times": ["melt and quench of 2 cells with the learned potential PET-MAD, 64 runs (154 atoms): 1,910 to 7,190 s each on 4 vCPUs (AMD EPYC, Intel Xeon).", "r²SCAN relaxation, 128 runs (154 atoms): 103 to 840 s each on 16 vCPUs (AMD EPYC, Intel Xeon).", "HSE06 single point, 4 runs (154 atoms): 361 to 595 s each on 16 vCPUs (AMD EPYC)."]}